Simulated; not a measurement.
{"film": "amorphous Ga₂O₃", "defect": "one H in an oxygen vacancy", "method": "Plane-wave PAW DFT in VASP 6.6.1, with the potentials In_d, Ga_d_GW, Zn, O and H, at 450 eV, in a periodic amorphous cell of about 72 metal atoms, made self-consistent at the one k-point (¼, ¼, ¼). Each run begins with a rough one in PBEsol, which in a charged cell gives a BRMIX warning, as it starts from neutral atoms. Every run is a single point at a structure that r²SCAN relaxed in our DFT code, in a cell that a learned potential had quenched. A defect's structure is a minimum from a search about one site. It needn't be the lowest there, nor its charge the stable one. The cell has one defect for about 100 O, and a uniform background cancels any charge. Its O are matched to the perfect film's by the least movement, which also names any vacant site, and a distance from the defect is from the nearest of that site and its H. r²SCAN and LAK are meta-GGAs, and HSE06 is a screened hybrid. A shift is a core electron's binding energy, as XPS sees it, less its element's mean in the perfect cell. An initial-state shift has no hole, and is that of the depth of r²SCAN's 1s level, for the metals too. A shift with the hole comes from the cost in total energy of taking an electron from one atom's O 1s, In 3d, Ga 2p or Zn 2p shell and out of the cell, while the valence electrons relax, without spin, and the atoms and the other core electrons are held. That cost less the 1s level's depth is set against its mean over eight O, or two atoms of that metal, drawn at random from the perfect cell, and the difference is added to the initial-state shift. A defect's cell is aligned with the perfect one on the levels of the half of the atoms that lie furthest from the defect. The atoms described are any hydroxyl's O, the nearest metal to any H on metal and, where electrons are trapped, the nearby metal or pair of metals whose spheres gain most s electrons in r²SCAN. Beside an H, those must also match the metals that hold the electrons in our DFT code. If that leaves no O or no metal, the most changed one is added, which is that within 4 Å whose 1s level the defect moves most, up or down. In, Ga and Zn count as bonded to O within 2.65, 2.35 and 2.5 Å, and to H within 2.45, 2.2 and 2.25, and H to O within 1.3.", "film's_making": "The film is modelled by 8 cubic, periodic and stoichiometric cells of 180 atoms, with no surface and no hydrogen of their own. A learned potential cooled each from a melt, at 10 K/ps from 1,900 to 700 K, at no pressure. r²SCAN relaxed the cells to zero pressure, though a cube keeps a shear stress of about 1 GPa, and aged them: it put a vacancy (neutral, and +2) or a proton at each O, or a hydride beside each metal atom, relaxed, undid that and relaxed again, and kept any form that was over 0.04 eV lower with no O–O or metal–metal bond. A wider search can still find lower ones. A sputtered or ALD film isn't made so, and its structure may differ.", "known_errors": "An initial-state shift can have the wrong sign beside a defect: in our first 450 or so defects, r²SCAN's hole added 0.4 to 1.0 eV at a hydroxyl, and took 0.3 to 1.0 eV from a metal with trapped electrons, 0.2 ± 0.1 from a hydride's metal and 0.1 ± 0.2 from an O beside a vacancy. Beside a charged defect that was alone, with no free carriers, the shifts would be roughly 0.2 eV higher for each positive charge and lower for each negative one, which can be 100% of them, and that isn't added. The few drawn atoms leave the zero of the shifts with a hole unsure by about 0.04 eV, or 8% of a shift of 0.5 eV. In five defects' cells, a cutoff of 600 eV or four k-points moved r²SCAN's shifts by at most 0.01 eV, or 2% of their mean size. Between gases, such shifts were within about 5% of those of PySCF with all electrons, though each metal had only two or three gases. No larger cell was tried, and no second code has repeated a film.", "lab_check": "Against hydroxyls' measured O 1s shifts in eight crystalline hydroxides and oxyhydroxides, r²SCAN's were 14% (0.16 eV) off on average, mostly too small, which passes our bar of 25%. LAK's and HSE06's were 12% off. In amorphous InGaZnO₄, ZnGa₂O₄ and ZnAl₂O₄, seven separations of O 1s from a metal's line, less the same in that metal's own oxide, were 92% (0.23 eV) off in r²SCAN, which misses that bar, though the sources themselves scatter by 0.1 to 0.3 eV. The shifts of metal–metal bonds in GaSe and InSe had the right sign and were 33% too small, but are too few for a test. No shift at a vacancy or a hydride was checked.", "series": "XPS shifts: single H atoms in oxygen vacancies in amorphous Ga₂O₃", "cell": {"name": "cell 7, site 131", "atoms_with_no_defect": "Ga72 O108", "side_Å": 12.8, "film's_density_g/cm³": 5.26}, "charge": "−1", "hydrogen_is": "H on metal", "metals_about_the_vacant_site_in_the_perfect_film": "Ga3", "atoms_within_4_Å_of_the_defect_or_described_below,_by_their_numbers_in_this_cell,_xyz_in_Å": "the vacant site: 0.96 -0.38 -0.70; H 179: 0.00 0.00 0.00; Ga 19: -0.77 -1.30 -0.26; Ga 4: 2.21 -1.04 -1.57; Ga 39: 1.85 1.00 -0.33; O 159: 1.16 -2.47 -0.87; O 132: 0.68 2.11 0.68; O 80: 1.07 -0.24 2.27; O 122: -2.45 -0.63 0.44; O 158: -1.26 -0.79 -2.14; O 128: -0.41 -2.38 1.40; O 89: 2.11 -0.79 -3.45; O 77: 2.43 1.98 -1.85; O 112: 3.33 0.70 0.89; Ga 34: -1.50 0.96 -2.48; Ga 23: -0.59 -1.16 2.78; O 149: -0.34 2.31 -2.03; Ga 24: 0.59 1.58 2.70; O 163: -1.16 0.62 2.94; Ga 25: 1.19 -3.21 0.94; O 106: 2.88 -2.21 1.37; O 133: 3.86 -1.96 -1.43; Ga 37: 2.86 -0.52 2.17; O 144: -1.41 -3.04 -1.06; Ga 2: -3.47 0.88 0.02; Ga 43: 0.23 -3.87 -1.73; O 126: -3.11 1.54 -1.68; Ga 0: 0.07 3.82 0.62; Ga 9: 0.73 -0.41 -4.61; Ga 11: 1.27 2.76 -3.15", "about_this_form": ["Its H is bonded as at charge +1, and metals nearby trap the two further electrons. Except in Ga-rich films with no In, such forms nearly always lie over their site's form at +1 in HSE06, even with the Fermi level at the conduction edge."], "atoms": [{"line": "O 1s of atom 122", "is": "the most changed O within 4 Å", "neighbours_(and_how_many_O_each_metal_has)": "Ga at 1.85 Å (5 O), Ga at 1.87 Å (4 O), Ga at 1.95 Å (5 O)", "from_the_defect_Å": 2.57, "in_the_perfect_film": "Ga at 1.90 Å (4 O), Ga at 1.91 Å (5 O), Ga at 1.92 Å (5 O)", "moved_from_there_Å": 0.19, "initial-state_shift_in_r²SCAN_eV": -0.13, "of_which_the_change_from_the_perfect_film_eV": -0.5, "shift_with_the_hole_eV": {"r²SCAN": -0.11, "LAK": -0.12, "HSE06": -0.13}}, {"line": "Ga 2p of atom 19", "is": "the nearest metal to an H on metal", "neighbours": "O at 1.95, 2.01, 2.01, 2.02 and 2.34 Å; H at 1.54 Å; nearest metal Ga at 2.94 Å", "from_the_defect_Å": 1.54, "in_the_perfect_film": "O at 1.90, 1.92, 1.93, 1.95 and 2.00 Å; nearest metal Ga at 2.94 Å", "moved_from_there_Å": 0.13, "initial-state_shift_in_r²SCAN_eV": -0.4, "of_which_the_change_from_the_perfect_film_eV": -0.68, "shift_with_the_hole_eV": {"r²SCAN": -0.62, "LAK": -0.6, "HSE06": -0.67}}, {"line": "Ga 2p of atom 4", "is": "a metal with a share of the trapped electrons", "neighbours": "O at 1.90, 1.90 and 1.91 Å; nearest metal Ga at 2.41 Å", "from_the_defect_Å": 1.65, "in_the_perfect_film": "O at 1.82, 1.83, 1.86 and 1.88 Å; nearest metal Ga at 3.11 Å", "moved_from_there_Å": 0.47, "s_electrons_gained_in_r²SCAN": 0.15, "initial-state_shift_in_r²SCAN_eV": -0.61, "of_which_the_change_from_the_perfect_film_eV": -0.72, "shift_with_the_hole_eV": {"r²SCAN": -1.03, "LAK": -1.09, "HSE06": -1.09}}, {"line": "Ga 2p of atom 39", "is": "a metal with a share of the trapped electrons", "neighbours": "O at 1.90, 1.90 and 1.94 Å; H at 2.13 Å; nearest metal Ga at 2.41 Å", "from_the_defect_Å": 1.68, "in_the_perfect_film": "O at 1.82, 1.85, 1.87 and 1.87 Å; nearest metal Ga at 3.08 Å", "moved_from_there_Å": 0.27, "s_electrons_gained_in_r²SCAN": 0.09, "initial-state_shift_in_r²SCAN_eV": -0.53, "of_which_the_change_from_the_perfect_film_eV": -0.28, "shift_with_the_hole_eV": {"r²SCAN": -0.94, "LAK": -1.01, "HSE06": -1.0}}], "other_atoms_within_4_Å": {"columns": "the atom (and its neighbours), its distance from the defect in Å, its initial-state shift in r²SCAN, and the change in that from the perfect film, in eV", "rows": ["O 159 (Ga4, was Ga3) 2.11 -0.11 0.09", "O 132 (Ga3) 2.32 -0.51 -0.32", "O 80 (Ga3) 2.52 -0.82 -0.07", "O 158 (Ga3) 2.61 0.03 -0.17", "O 128 (Ga3) 2.80 -0.10 -0.28", "O 89 (Ga3) 3.01 -0.31 -0.39", "O 77 (Ga3) 3.01 -0.66 -0.45", "O 112 (Ga3) 3.05 -0.65 -0.44", "Ga 34 (4 O) 3.05 0.33 -0.06", "Ga 23 (5 O) 3.06 -0.54 -0.13", "O 149 (Ga3) 3.10 0.38 -0.12", "Ga 24 (6 O) 3.18 -0.62 -0.01", "O 163 (Ga3) 3.22 -0.29 -0.06", "Ga 25 (5 O) 3.28 0.03 0.01", "O 106 (Ga3) 3.37 0.18 -0.01", "O 133 (Ga3) 3.38 -0.20 -0.35", "Ga 37 (4 O) 3.45 -0.37 -0.08", "O 144 (Ga4) 3.52 0.17 -0.12", "Ga 2 (4 O) 3.58 0.01 -0.15", "Ga 43 (5 O) 3.71 0.16 0.06", "O 126 (Ga3) 3.85 0.32 -0.01", "Ga 0 (4 O) 3.87 -0.04 0.01", "Ga 9 (4 O) 3.91 -0.07 -0.15", "Ga 11 (6 O) 4.00 0.04 -0.05"]}, "initial-state_shifts_in_r²SCAN_of_the_cell's_107_O": {"mean_change_from_the_perfect_film_of_the_15_within_4_Å_eV": -0.21, "greatest_eV": {"here": 0.91, "at_the_same_sites_in_the_perfect_film": 0.9}, "number_over_+0.8_eV": {"here": 3, "at_the_same_sites_in_the_perfect_film": 2}}, "rough_addition_to_the_shifts_beside_the_defect_if_it_were_alone,_with_no_background_or_free_carriers,_as_a_point_charge_in_the_film's_calculated_static_permittivity_eV": -0.24, "mean_seconds_for_one_hole_on_16_vCPUs,_with_the_last_two_starting_from_r²SCAN's_orbitals": {"the start in PBEsol": 224, "r²SCAN": 297, "LAK": 332, "HSE06": 2364}, "run_times": ["r²SCAN ground state, with core levels and field gradients, in VASP, 2 runs (180 atoms): 826 to 1,113 s each on 16 vCPUs (AMD EPYC).", "single points with a core hole in r²SCAN, then LAK, then HSE06, in VASP, 4 runs (180 atoms): 2,760 to 3,793 s each on 16 vCPUs (AMD EPYC, Intel Xeon).", "LAK ground state, with core levels and field gradients, in VASP (180 atoms): 1,063 s on 16 vCPUs (AMD EPYC).", "HSE06 ground state, with core levels and field gradients, in VASP (180 atoms): 3,556 s on 16 vCPUs (AMD EPYC)."]}